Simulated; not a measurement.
{"formula": "C24H32O5", "space_group": "P1", "property": "Bader charges", "method": {"name": "r²SCAN+rVV10, with Bader's analysis of the density", "program": "our DFT code", "known_error": "In our tests on over 100 crystals, our DFT code's and VASP's mean charges of an element differed by 0.01 e in the median, and by about 0.3 e at most, in perchlorates, where our DFT code's match a calculation with all the electrons."}, "notes": ["Sites are numbered by element in the order of the structure's list, and are given only where an element's atoms differ by 0.05 e or more.", "A Bader charge is not an oxidation state: in a salt it's usually smaller, and in an alloy it also counts how the atoms share the space.", "Our own script averages the atoms' charges, and gives any maximum of the density on a bond between two like atoms of a non-metal or metalloid to those atoms.", "The remaining notes are on the crystal's structure and ground state.", "In a crystal of molecules, the gap in r²SCAN+rVV10 was typically 35 to 45% narrower than by G₀W₀ in our tests."], "values": {"mean_charges_e": {"C": 0.17, "H": 0.06, "O": -1.16}, "charges_of_unlike_sites_e": {"C1": -0.03, "C2": 0.49, "C3": 0.53, "C4": 0.48, "C5": 0.53, "C6": 0.5, "C7": 0.07, "C8": -0.03, "C9": 0.5, "C10": -0.06, "C11": -0.04, "C12": -0.03, "C13": -0.03, "C14": 0.0, "C15": -0.05, "C16": -0.04, "C17": 1.01, "C18": -0.04, "C19": -0.03, "C20": -0.05, "C21": -0.04, "C22": -0.05, "C23": -0.07, "C24": 0.5, "H1": 0.07, "H2": 0.03, "H3": 0.01, "H4": 0.08, "H5": 0.03, "H6": 0.03, "H7": 0.62, "H8": 0.01, "H9": 0.02, "H10": 0.0, "H11": 0.06, "H12": 0.02, "H13": 0.04, "H14": 0.03, "H15": 0.06, "H16": 0.03, "H17": 0.01, "H18": 0.01, "H19": -0.01, "H20": 0.01, "H21": 0.07, "H22": 0.07, "H23": 0.05, "H24": 0.06, "H25": 0.02, "H26": 0.07, "H27": 0.07, "H28": 0.09, "H29": 0.04, "H30": 0.04, "H31": 0.07, "H32": 0.03, "O1": -1.18, "O2": -1.16, "O3": -1.11, "O4": -1.22, "O5": -1.13}, "mean_basin_volumes_Å3": {"C": 9.4, "H": 6.6, "O": 15.0}}, "structure": {"cell": {"a": 5.472, "b": 8.143, "c": 12.202, "alpha": 88.21, "beta": 87.54, "gamma": 75.1}, "sites": [["C", "1a", 0, 0, 0], ["C", "1a", 0.0154, 0.6153, 0.5043], ["C", "1a", 0.0636, 0.5245, 0.2573], ["C", "1a", 0.1141, 0.208, 0.7423], ["C", "1a", 0.1736, 0.4236, 0.3602], ["C", "1a", 0.2396, 0.2321, 0.3398], ["C", "1a", 0.3242, 0.1191, 0.4408], ["C", "1a", 0.3908, 0.9321, 0.4104], ["C", "1a", 0.3742, 0.1308, 0.1596], ["C", "1a", 0.4905, 0.5881, 0.7118], ["C", "1a", 0.4902, 0.721, 0.7804], ["C", "1a", 0.5359, 0.2352, 0.9816], ["C", "1a", 0.5449, 0.1631, 0.4946], ["C", "1a", 0.5762, 0.1253, 0.0724], ["C", "1a", 0.6654, 0.5505, 0.6241], ["C", "1a", 0.6689, 0.8147, 0.762], ["C", "1a", 0.6942, 0.6036, 0.1315], ["C", "1a", 0.7225, 0.2292, 0.8995], ["C", "1a", 0.79, 0.5241, 0.2399], ["C", "1a", 0.8117, 0.0078, 0.0805], ["C", "1a", 0.8414, 0.6452, 0.6039], ["C", "1a", 0.844, 0.7765, 0.6746], ["C", "1a", 0.8695, 0.571, 0.0327], ["C", "1a", 0.9558, 0.1109, 0.9089], ["H", "1a", 0.0314, 0.6237, 0.0435], ["H", "1a", 0.0683, 0.3404, 0.7681], ["H", "1a", 0.074, 0.198, 0.3085], ["H", "1a", 0.1836, 0.9102, 0.0069], ["H", "1a", 0.1843, 0.464, 0.1883], ["H", "1a", 0.21, 0.611, 0.5259], ["H", "1a", 0.2284, 0.706, 0.2221], ["H", "1a", 0.1613, 0.1437, 0.4989], ["H", "1a", 0.2338, 0.8985, 0.3722], ["H", "1a", 0.1916, 0.2067, 0.1307], ["H", "1a", 0.2921, 0.1778, 0.6947], ["H", "1a", 0.3519, 0.4569, 0.3749], ["H", "1a", 0.3533, 0.0025, 0.1792], ["H", "1a", 0.3509, 0.5153, 0.7253], ["H", "1a", 0.3512, 0.7527, 0.8475], ["H", "1a", 0.3545, 0.3272, 0.9736], ["H", "1a", 0.4385, 0.851, 0.4836], ["H", "1a", 0.5552, 0.903, 0.3533], ["H", "1a", 0.4855, 0.2888, 0.5304], ["H", "1a", 0.6179, 0.0709, 0.5599], ["H", "1a", 0.6668, 0.4483, 0.5695], ["H", "1a", 0.6694, 0.9181, 0.8158], ["H", "1a", 0.6672, 0.5912, 0.3061], ["H", "1a", 0.6852, 0.3169, 0.8301], ["H", "1a", 0.6998, 0.1619, 0.4347], ["H", "1a", 0.7708, 0.6268, 0.9597], ["H", "1a", 0.7666, 0.3939, 0.2407], ["H", "1a", 0.848, 0.9217, 0.1511], ["H", "1a", 0.9422, 0.4336, 0.0233], ["H", "1a", 0.9833, 0.8497, 0.6605], ["H", "1a", 0.9571, 0.722, 0.446], ["H", "1a", 0.9616, 0.1914, 0.6919], ["O", "1a", 0.0708, 0.698, 0.2604], ["O", "1a", 0.1503, 0.0939, 0.8339], ["O", "1a", 0.4375, 0.2035, 0.2563], ["O", "1a", 0.4754, 0.6883, 0.1235], ["O", "1a", 1.0105, 0.4602, 0.4548]], "relaxed_in": "r²SCAN+rVV10", "starting_structure": "a measured one from the Crystallography Open Database"}, "ground_state": {"method": "r²SCAN+rVV10", "program": "our DFT code", "energy_above_hull_meV_per_atom": 167, "magnetic_order": "none"}, "notes_on_the_results": {"notes": ["The basins leave out 2% of the cell, where the density is under 0.001 electrons per bohr³.", "The remaining notes are on the crystal's structure and ground state.", "Its volume ends 6% smaller than in the measured structure from which it began. The calculation leaves out thermal and zero-point expansion."]}, "run_times": {"this_property": ["Our DFT code, r²SCAN+rVV10 single point with Bader charges (61 atoms, 96 k-points): 23 s on 16 vCPUs (AMD EPYC)."]}}